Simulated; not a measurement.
{"formula": "CrN", "space_group": "Fm-3m", "property": "relaxed structure and ground state", "method": {"name": "r²SCAN+D4", "program": "dft", "in_general": "The crystal is relaxed with density functional theory in a plane-wave PAW code, using r²SCAN+D4, with spin. That is r²SCAN, a meta-GGA functional, with the D4 correction for dispersion forces. DFT starts from a learned potential's guess (PET-MAD or PET-OMat) where that lies near the starting structure, and from the starting structure too where the guess goes far. A few collinear magnetic orders are tried wherever a moment survives, and the relaxation keeps the starting symmetry unless such an order lowers it. All this is at 0 K, for perfectly ordered crystals, without zero-point energy, spin–orbit coupling or a Hubbard U. D4 adds an attraction between pairs of atoms, whose strength goes by their elements, their numbers of neighbours and their estimated charges, and a term for triples. For many elements the pairs' strength can change abruptly with the number of neighbours, which put steps of up to 40 meV per atom in the energies of their measured crystals as we scaled the cells. Such steps turned up with Be, Na, Mg, K, Ca, Cr, Mn, Fe, Co, Ni, Rb, Sr, Tc, Ru, Pd, In, Sn, Cs, Ba, Eu, Re, Os, Tl and Pb, though seldom with some of them. Smaller ones, of up to about 7 meV per atom, also turned up with some of the other elements, most often Mo and W."}, "notes": ["The dispersion term of r²SCAN+D4 can change abruptly with an atom's number of neighbours. As we scaled measured crystals' cells, this put steps of up to 41 meV per atom in the energies of some with Cr. We didn't check this crystal or its elements' references for such a step. One could make its cell and energy wrong."], "structure": {"cell": {"a": 4.129}, "sites": [["Cr", "4a", 0, 0, 0], ["N", "4b", 0.5, 0.5, 0.5]], "relaxed_in": "r²SCAN+D4", "starting_structure": "a measured one from the Crystallography Open Database", "before_relaxation": {"space_group": "Fm-3m", "cell": {"a": 4.148}, "sites": [["Cr", "4a", 0, 0, 0], ["N", "4b", 0.5, 0.5, 0.5]]}}, "values": {"volume_Å3_per_atom": 8.8, "density_g_per_cm3": 6.23, "formation_energy_eV_per_atom": -0.933, "band_gap_eV": 0.27, "least_direct_gap_eV": 0.64, "magnetic_order": "antiferromagnetic", "net_spin_moment_μB_per_formula_unit": 0.0, "largest_atomic_spin_moment_μB": 2.31}, "measured": ["Measured at an unlisted temperature: a = 4.148 Å (Nolze et al., Mineralogical Magazine, 2006; COD 9016422). The relaxed volume is 1.4% smaller."], "notes_on_the_results": {"notes": ["Relaxed CrN: space group Fm-3m, 2 atoms in the primitive cell, 8.80 Å³ per atom, 6.23 g/cm³", "Neighbours: Cr has 6 N at 2.06 Å and 12 Cr at 2.92 Å [CrN₆ octahedron]. N has 6 Cr at 2.06 Å.", "Formation energy: −0.933 eV per atom, from antiferromagnetic bcc Cr (space group Im-3m) and N₂ molecules.", "Magnetism: antiferromagnetic, with no net moment. Spins are opposed in half of the Cr–Cr pairs at 2.92 Å and in 2/3 at 4.13 Å. The spins form (110) layers 1.5 Å apart, two up and two down. The pairs that N bridges at over 140° are Cr–N–Cr at 4.13 Å (180°), 2/3 opposed. The moments within atomic spheres, whose radii are about 0.4 of each atom's shortest bond and so grow with it, are Cr ±2.31 μB.", "This is the lowest state found from nine collinear starts. On the structure relaxed from parallel spins, rougher runs with fewer k-points give the states these energies in meV per Cr, by the share of Cr–Cr pairs that are opposed: 2/3 at 2.95 Å and 1/3 at 4.17 Å, −216; half at 2.95 Å and all at 4.17 Å, −208; 7/12 at 2.95 Å and half at 4.17 Å, −204; this order (half at 2.95 Å and 2/3 at 4.17 Å), −196; parallel, 0. With each relaxed and with the full k-points, this state lies 258 meV per Cr below parallel spins. The order that is lowest in the list ends 31 meV per Cr above this one. The list leaves out further states, from −182 up.", "This order strains the crystal by up to 1.7% and shifts atoms by up to 0.08 Å, which is averaged out in the structure above.", "Band gap (r²SCAN+D4): 0.27 eV, indirect. The least direct gap is 0.64 eV. That is in the zone of the magnetic cell, which is 4 times as large as the crystal's primitive cell and folds its bands."]}, "run_times": {"this_calculation": ["r²SCAN+D4 single point, 15 runs: from 3 s (2 atoms, 14×14×14 k-mesh, light settings) to 59 s (8 atoms, 864 k-points, spin-polarised) on 4 vCPUs (Intel Xeon), summing to 4.9 min.", "r²SCAN+D4 single point, 2 runs (8 atoms, spin-polarised): 18 s (1,024 k-points, light settings) and 19 s (600 k-points) on 16 vCPUs (Intel Xeon).", "r²SCAN+D4 relaxation, 5 runs (spin-polarised): from 16 s (4 atoms, 500 k-points, 5 steps) to 74 s (8 atoms, 245 k-points, 5 steps) on 4 vCPUs (Intel Xeon), summing to 3.2 min.", "r²SCAN+D4 relaxation, 3 runs (8 atoms, spin-polarised): from 16 s (486 k-points, 7 steps) to 1.7 min (240 k-points, 10 steps) on 16 vCPUs (Intel Xeon), summing to 3.3 min.", "r²SCAN+D4 single point with band energies (8 atoms, 864 k-points, bands at 301 k-points, spin-polarised): 39 s on 16 vCPUs (Intel Xeon).", "r²SCAN+D4 single point with band energies, 2 runs (8 atoms, 864 k-points, spin-polarised): 51 s (bands at 10 k-points) and 56 s (bands at 24 k-points) on 4 vCPUs (Intel Xeon).", "Together these used 1.9 vCPU-hours."]}}